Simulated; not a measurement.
{"formula": "FeCo5Al6", "space_group": "Cmmm", "property": "orbital make-up of the electronic states", "method": {"name": "r²SCAN, with Löwdin's projections of the states", "program": "our DFT code", "known_error": "In our tests on 61 crystals, our DFT code and VASP agreed within 0.05 eV on a centre and 1 point on a share nine times in ten, but another choice of orbitals often changes a share by 10 to 60% of itself, and typically moves a centre by 0.1 eV, or by 0.3 for an early metal's d and 0.7 for a metal's p."}, "notes": ["Our DFT code projects the states on free atoms' orbitals, made orthogonal by Löwdin's method, and our own script averages over energy, so counts and shares are approximate.", "A shell's centre is the mean energy of the middle 80% of its filled states, over all its element's atoms, and its marks are the means around their 10% and 90% points. Its count includes its share of the bonds, so a formally empty shell has one too.", "Energies are from the Fermi level, and states are counted down to −12 eV, or −17 for Al 3p. A shell may have gaps between its marks, so its centre is a mean and needn't be a level. Weight in a distant band can pull a mark far out, and the centre too.", "Densities of states are of both spins, and are converged to about 5%, except beside narrow peaks and in dips. Those at the Fermi level are averaged over about 0.1 eV, so beside a steep edge they take in its tail.", "The rest of the states lies in shells that aren't named, such as most elements' outer s, or in no orbital, as between the atoms. Most metals' empty p shells aren't projected on, so their neighbours' counts and shares take in part of that weight.", "The remaining notes are on the crystal's structure and ground state.", "r²SCAN puts the magnetic metals Cr, Fe and Co too low in energy beside many of their compounds, so one that has been made can seem unstable, most of all where that element is among its competing phases."], "caution": "The crystal's structure or ground state is in some doubt; see the notes after the results.", "values": {"filled_shells": {"Fe 3d": {"electrons_per_atom": 7.2, "centre_eV": -1.42, "lower_mark_eV": -3.7, "upper_mark_eV": -0.6}, "Co 3d": {"electrons_per_atom": 8.1, "centre_eV": -1.89, "lower_mark_eV": -3.9, "upper_mark_eV": -0.9}, "Al 3p": {"electrons_per_atom": 2.3, "centre_eV": -4.3, "lower_mark_eV": -8.2, "upper_mark_eV": -1.5}}, "states_at_the_fermi_level_per_eV_per_atom": 0.18, "mean_states_per_eV_per_atom_in_ranges_from_the_fermi_level": {"−1.5 to 0 eV": 1.3, "−0.3 to 0 eV": 0.24, "0 to 0.3 eV": 0.18, "0 to 1.5 eV": 0.46}, "shares_at_the_fermi_level_percent": {"Co 3d": 61, "Al 3p": 16, "Fe 3d": 13, "the rest": 10}, "states_at_the_fermi_level_per_eV_per_atom_of_its_element": {"Fe 3d": 0.28, "Co 3d": 0.27, "Al 3p": 0.06}}, "structure": {"cell": {"a": 3.995, "b": 11.985, "c": 5.653}, "sites": [["Fe", "2a", 0, 0, 0], ["Co", "2d", 0, 0, 0.5], ["Co", "4i", 0, 0.3319, 0], ["Co", "4j", 0, 0.3323, 0.5], ["Al", "4l", 0, 0.5, 0.2474], ["Al", "8n", 0, 0.1656, 0.2482]], "relaxed_in": "r²SCAN", "starting_structure": "a calculated one from the Alexandria database"}, "ground_state": {"method": "r²SCAN", "program": "our DFT code", "energy_above_hull_meV_per_atom": 9, "magnetic_order": "ferrimagnetic", "kind_of_order_is_decided_in_this_method": false}, "notes_on_the_results": {"notes": ["Within 1.5 eV of the Fermi level the density of states, per eV and atom and averaged over about 0.1 eV, is highest (2.59) at −1.45 eV. It stays above half of that from −1.88 to −0.68 eV. Within 1.5 eV of the Fermi level it is lowest (0.17) at +0.10 eV.", "The remaining notes are on the crystal's structure and ground state.", "The magnetic order is undecided, since the lowest states are too close to rank with confidence. DFT often gives a metal weak moments that the real one lacks, so this one's may not be real."]}, "run_times": {"this_property": ["Our DFT code, r²SCAN single point with density of states (12 atoms, 567 k-points, 3,468-point k-mesh for the density of states, spin-polarised): 1.8 min on 16 vCPUs (AMD EPYC)."]}}